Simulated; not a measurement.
{"formula": "La2Pt3Zn4In", "space_group": "P-4m2", "property": "optical response and colour of a metal", "method": {"name": "r²SCAN", "program": "dft", "known_error": "In our tests on 21 metals, its reflectance near 633 nm missed the measured one by 4 percentage points in the median, but by 19 to 28 in copper, TiN and AuAl₂, and in an earlier test by 38 in VN."}, "notes": ["The spectrum is that of independent particles, without local fields or spin–orbit coupling. The free electrons' damping isn't calculated, but taken as 0.1 eV. The transitions between bands are smeared by 0.1 eV, and their lifetimes, which would smooth peaks and dips, are left out.", "A reflectance is a flat surface's at normal incidence, and the colour is that of its mirror reflection in daylight. They and ε are means over polarisations. The film is free-standing and has that mean ε, and the sunlight is AM1.5G. The sphere is far smaller than the wavelength, and a value for a range is a mean over photon energy. The dip is the lowest clear local minimum from 390 to 750 nm, and its place is only rough.", "r²SCAN misplaces the f levels of La, so the transitions from or to them are unreliable.", "The lowest plasmon is taken as the first energy at which ε₁ rises through zero with an ε₂ under 2, or under 5 if that zero is sharp. The strongest peak of energy loss can lie far higher. Over 8 eV ε₁ often grazes zero, so the plasmon can be many eV wide, and another zero could have counted. Its energy hasn't been tested against measurement."], "structure": {"cell": {"a": 4.183, "c": 11.4}, "sites": [["La", "2g", 0, 0.5, 0.2611], ["Pt", "1a", 0, 0, 0], ["Pt", "2g", 0, 0.5, 0.6342], ["Zn", "1c", 0.5, 0.5, 0.5], ["Zn", "1d", 0, 0, 0.5], ["Zn", "2g", 0, 0.5, 0.8574], ["In", "1b", 0.5, 0.5, 0]], "relaxed_in": "r²SCAN", "starting_structure": "a calculated one from the Alexandria database"}, "values": {"unscreened_plasma_energy_of_free_electrons_eV": 4.47, "least_unscreened_plasma_energy_over_polarisations_eV": 2.85, "polarisation_of_plasmon_and_onset": "across c", "lowest_plasmon_eV": 12.94, "interband_onset_eV": null, "reflectance_percent": {"450 nm": 43, "550 nm": 52, "633 nm": 60, "650 nm": 61}, "permittivity_at_633_nm": {"ε1": -7.2, "ε2": 14}, "dip_in_reflectance": {"wavelength_nm": 440, "reflectance_percent": 43}, "interband_ε2": {"0.5 eV": 79, "0.75 eV": 47, "1 eV": 36, "1.25 eV": 27, "1.5 eV": 20, "2 eV": 13, "3 eV": 11, "5 eV": 6.2}, "plasmonic_quality_−ε1/ε2_at_633_nm": 0.51, "colour_CIELAB": {"L*": 78, "a*": 2, "b*": 9, "C*": 9}, "sunlight_absorbed_by_an_opaque_piece_percent": 37, "daylight_through_a_10_nm_film_percent": 34, "width_of_hyperbolic_range_eV": 0.0, "absorption_of_a_small_sphere_in_water_um2_per_um3": {"400 to 700 nm": 21, "700 to 1350 nm": 5.1}, "mean_interband_ε2_from_800_to_2500_nm": 38}, "ground_state": {"method": "r²SCAN", "program": "dft", "energy_above_hull_meV_per_atom": 64, "magnetic_order": "none"}, "notes_on_the_results": {"notes": ["The free electrons' plasma energy is 4.47 eV (5.1 across c and 2.9 along c). The plasmon is given for light polarised across c, where the crystal conducts best. That polarisation's ε₁ first rises through zero at 7.55 eV, but with an ε₂ of 3.9 that is too damped to count as a plasmon. With such a loss a zero counts only if its width is under a fifth of its energy, and this one's width is more than that energy. The lowest zero that is sharp, or has little loss, is the plasmon at 12.94 eV.", "For light polarised across c, the ε₂ of the transitions between bands is already over 1 at 0.3 eV, the lowest energy that is looked at, so no onset is given. A clear window, in which it stays under 1 just above the plasmon, is looked for only where the plasmon lies under 5 eV.", "The absorption of a small sphere of it in water has no strong, clear peak between 0.5 and 5 eV, but rises to 80 μm² per μm³ by 5 eV. The sphere's plasmon needs ε₁ near −3.5 and a small ε₂.", "From 2.72 eV to 3.51 eV, ε₁ is negative for one polarisation and positive for another. But to count as hyperbolic it has to be larger in size than ε₂ in both, and no such range is 0.05 eV wide. Within that stretch it comes nearest at 3.08 eV, where ε is −2.4 + 11i across c and 3.1 + 10i along c."]}, "run_times": {"this_property": ["r²SCAN single point with independent-particle optics (10 atoms, 288 k-points, 171 bands, k·p interpolation between the k-points): 3.4 min on 4 vCPUs (AMD EPYC)."]}}